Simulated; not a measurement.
{"property": "formation energy and charge levels of a defect in a 2D semiconductor or insulator", "host": "monolayer ZrS₂ (1T)", "formula": "ZrS2", "defect": "an adatom of N", "symbol": "N_ad", "series": ["Adatoms on monolayer ZrS₂, with what is put in changing", "Monolayers with N as an adatom, with the host changing"], "method": "Plane-wave PAW DFT in our DFT code, on a free-standing monolayer that repeats only in its plane, with no symmetry and no vibrations. r²SCAN+rVV10 made 105 rough relaxations in a cell of 36 sites at one k-point, from different sites, remade bonds, random moves and net spins, and from the lowest neutral shapes among 120 relaxations in the learned potential PET-MAD and in another. r²SCAN+rVV10 relaxed the lowest few at each charge in the main cell of 108 sites at Γ, and HSE06, which has no dispersion here, relaxed the lowest few of those, and each charge's shape at the next. r²SCAN+rVV10 also tried HSE06's lowest. rev-vdW-DF2 relaxed only r²SCAN+rVV10's lowest, or failing that HSE06's. Each of these three functionals has its own lattice, which is held. Forces were brought under 0.025 eV/Å. The charges from −2 to +2 were tried. The screened hybrid is a single point on HSE06's structure. It is r²SCAN with a share of exact exchange that follows the sheet's calculated screening, from 9% at short range to 100% at long range. Spin–orbit coupling is only in the values that name it, which are single points with any moment along the normal. Each listed charge's lowest state in the main cell was tested by our DFT code's search for lower electronic states. A charged cell is corrected to a lone defect by our own form of the dielectric-slab correction (after Komsa and others, Phys. Rev. X 4, 031044), with r²SCAN+rVV10's static polarisabilities and the far atoms' potentials. The large cell has 192 sites.", "lab_check_and_known_error": "This kind missed its lab check for levels, sites and ionisation energies, and passed it for the type of doping. The levels were measured by tunnelling in Mo and W dichalcogenides on substrates, while these sheets are free, and are themselves uncertain by 0.1 to 0.35 eV. With spin–orbit shifts added, HSE06's one-electron levels missed 21 measured depths by 0.30 eV on average (14% of the gap, against a mark of 10%), mostly by being shallower, and ordered 87% of clearly different pairs rightly. Its charge transition levels missed 12 by 0.29 eV (15%), the screened hybrid's by 0.27 (14%), and both ordered only 55% rightly. HSE06 had the measured type of doping in 24 of 26 cases, and the site, shape or spin in 10 of 14, some of them measured on thicker crystals, and two hosts' ionisation energies missed by 3% on average. Before doubtful measurements were set aside those were 25 of 29, 10 of 15 and, for three hosts, 6%. No formation energy was checked against a measurement. In r²SCAN+rVV10, and mostly in Mo and W dichalcogenides, a cell about twice as large moved formation energies and levels by 0.02 eV on average (under 1% of the mean energy or gap), though a shallow carrier's can move by 0.2. In that functional VASP repeated 49 formation energies to 0.02 eV on average (0.7% of their mean size), and 99 levels to under 0.01 eV (0.3% of the gap). In 59 cases from across this kind, a search with three times the starts found an HSE06 state that was over 0.1 eV lower (4% of a typical gap) at 10 of 195 charges, by up to 0.85 eV, though at none in a Mo or W dichalcogenide.", "definitions": "A defect counts as named while its guests stay near their sites and no other atom leaves its own by most of a bond. Other defects of the same atoms, such as swaps, weren't searched in full. Charge transition levels are thermodynamic, between the lowest shapes and spins found at each charge, and include the weakly screened energy of charging a sheet in vacuum. Of the band gaps, only the screened hybrid's and G₀W₀'s have that energy too, so a level just beyond another method's edge (a negative depth) can be inside a free sheet's gap. The screened hybrid's depths can be a few tenths of an eV too large, as its gap is mostly wider than G₀W₀'s and lacks spin–orbit coupling. A substrate or a dielectric would narrow the gap, and make donors and acceptors shallower. A carrier spreads over the cell if its mean weight on the outer half of the atoms is over 60% of that on all. A charge that is only such a carrier isn't counted, and a method that doesn't hold a charge has no value for its levels. A defect that is positive at mid-gap acts as a donor, and one that is negative as an acceptor, while a neutral one may still be a deep trap. There two charges are given where a level lies within 0.1 eV, and a neutral defect's spread carrier counts as given up. The screening length is 2π times the in-plane polarisability. One-electron levels are Kohn–Sham eigenvalues above that method's valence band, aligned by the far atoms with no charge correction. They're among the ten bands on either side of the last filled one, less those that spread over the cell. Without spin or spin–orbit coupling each holds two electrons. HSE06's solid reservoirs have r²SCAN+rVV10's cells, which are scaled to its own minimum unless they hold layers, chains or molecules. In a limit that is rich in one of the host's elements, the monolayer sets the other's, and no further compound is considered. A method in which the monolayer is unstable against its elements has no such limits. Heights count from the bent sheet, and nearest atoms are in Å from the defect's middle, with z along the normal. Moments are Hirshfeld's. A small v is a vacancy.", "notes": ["In HSE06 and r²SCAN+rVV10 neutral N_ad is metastable, since the same atoms are lower as another defect, which is described at the end. No barrier between them was calculated, and no other neutral value is of that form.", "At the charge +2 the atoms ended in HSE06 as another defect than when neutral, or didn't settle, so the levels and the stable charges leave it out.", "At the charge -2, r²SCAN+rVV10 didn't hold a further electron at the defect."], "host_values": {"lattice_constants_Å": {"HSE06": [3.678], "r²SCAN+rVV10": [3.678], "rev-vdW-DF2": [3.664]}, "bonds_in_HSE06_Å": {"Zr–S": [2.56]}, "band_gap_eV": {"HSE06": 2.05, "screened hybrid": 2.86, "r²SCAN+rVV10": 1.54, "rev-vdW-DF2": 1.14, "r²SCAN+rVV10 with spin–orbit coupling": 1.49, "G₀W₀ from r²SCAN, on HSE06's structure": 2.77}, "valence_band_from_the_vacuum_eV": {"HSE06": -7.11, "screened hybrid": -7.51, "r²SCAN+rVV10": -6.8, "rev-vdW-DF2": -6.59, "r²SCAN+rVV10 with spin–orbit coupling": -6.76}, "static_screening_length_in_r²SCAN+rVV10_Å": 122.3, "carriers_trapped_by_the_perfect_sheet": {"about": "In the same cells and methods, the sheet with no defect was searched for a pair of holes or of electrons that traps itself, from joined atoms and broken bonds, and in HSE06 for a single carrier, from a few distortions. A positive depth means that they are lower trapped than in the band, and a negative one that the state is metastable. No barrier to trapping was calculated, and none of this was checked against a measurement.", "states": [{"carriers": "two holes", "structure_in_HSE06": "Of the host's atoms, these have drawn together: S–S from 3.68 to 2.08 Å. Of the host's atoms, these have drawn apart: S–Zr from 2.56 to 3.67 Å (×2). The sheet bends by 0.3 Å across the cell.", "transition": "(+2/0)", "above_the_valence_band_eV": {"HSE06": -0.04, "screened hybrid": 0.24, "r²SCAN+rVV10": -0.44}}]}, "formation_energy_eV_per_formula_unit": {"HSE06": -5.29, "r²SCAN+rVV10": -5.19, "rev-vdW-DF2": -4.7}}, "formation_energy_when_neutral_eV": {"caution": "Some of these results are doubtful; see the notes after them.", "from N₂ gas": {"HSE06": 3.2, "r²SCAN+rVV10": 2.93, "rev-vdW-DF2": 2.83, "r²SCAN+rVV10 in the large cell": 2.95}, "notes_on_the_results": {"caution": ["At the charge 0 the same atoms were 1.4 eV lower as another defect, in HSE06, which isn't counted."]}}, "energy_released_as_the_free_neutral_atom_joins_the_sheet_eV": {"HSE06": 1.7, "r²SCAN+rVV10": 1.86, "rev-vdW-DF2": 2.33, "r²SCAN+rVV10 in the large cell": 1.84}, "charge_with_the_Fermi_level_at_mid_gap": {"HSE06": "0", "screened hybrid": "0", "r²SCAN+rVV10": "0", "rev-vdW-DF2": "0"}, "charges_stable_within_the_gap": {"HSE06": [1, 0, -1], "screened hybrid": [1, 0, -1]}, "charge_transition_levels": [{"transition": "(+1/0)", "caution": "Some of these results are doubtful; see the notes after them.", "from_the_vacuum_eV": {"HSE06": -6.22, "screened hybrid": -6.39, "r²SCAN+rVV10": -6.35, "rev-vdW-DF2": -6.22, "r²SCAN+rVV10 with spin–orbit coupling": -6.35, "r²SCAN+rVV10 in the large cell": -6.35}, "above_the_valence_band_eV": {"HSE06": 0.89, "screened hybrid": 1.12, "r²SCAN+rVV10": 0.45, "rev-vdW-DF2": 0.37, "r²SCAN+rVV10 with spin–orbit coupling": 0.4, "r²SCAN+rVV10 in the large cell": 0.45}, "below_the_conduction_band_eV": {"HSE06": 1.17, "screened hybrid": 1.74, "r²SCAN+rVV10": 1.09, "rev-vdW-DF2": 0.77, "r²SCAN+rVV10 with spin–orbit coupling": 1.09, "r²SCAN+rVV10 in the large cell": 1.09}, "notes_on_the_results": {"caution": ["At the charge +1 the same atoms were 1.1 eV lower as another defect, in HSE06, which isn't counted. At the charge 0 the same atoms were 1.4 eV lower as another defect, in HSE06, which isn't counted."]}}, {"transition": "(0/-1)", "caution": "Some of these results are doubtful; see the notes after them.", "from_the_vacuum_eV": {"HSE06": -5.57, "screened hybrid": -5.58, "r²SCAN+rVV10": -5.59, "rev-vdW-DF2": -5.74, "r²SCAN+rVV10 with spin–orbit coupling": -5.59, "r²SCAN+rVV10 in the large cell": -5.58}, "above_the_valence_band_eV": {"HSE06": 1.54, "screened hybrid": 1.93, "r²SCAN+rVV10": 1.21, "rev-vdW-DF2": 0.86, "r²SCAN+rVV10 with spin–orbit coupling": 1.17, "r²SCAN+rVV10 in the large cell": 1.22}, "below_the_conduction_band_eV": {"HSE06": 0.51, "screened hybrid": 0.93, "r²SCAN+rVV10": 0.33, "rev-vdW-DF2": 0.28, "r²SCAN+rVV10 with spin–orbit coupling": 0.33, "r²SCAN+rVV10 in the large cell": 0.32}, "notes_on_the_results": {"caution": ["At the charge 0 the same atoms were 1.4 eV lower as another defect, in HSE06, which isn't counted. At the charge -1 the same atoms were 2.4 eV lower as another defect, in HSE06, which isn't counted."]}}], "agreement_of_the_methods": "HSE06, r²SCAN+rVV10 and rev-vdW-DF2 agree on the sign of the formation energy from the elements, and span 0.37 eV, or 12% of the largest. HSE06, screened hybrid, r²SCAN+rVV10 and rev-vdW-DF2 agree on its charge at mid-gap. From the vacuum, the 4 functionals' (+1/0) levels span 0.17 eV, or 8% of HSE06's gap. From the vacuum, the 4 functionals' (0/-1) levels span 0.17 eV, or 8% of HSE06's gap.", "states": [{"charge": 1, "method": "HSE06", "net_spin_μB": 0, "structure": "One N lies 0.50 Å beyond the sheet's outer plane of atoms, bridging two atoms, with 2 S at 1.75 Å and 1 Zr at 2.06 Å. Of the host's atoms, these have drawn apart: S–Zr from 2.56 to 3.05 Å and S–Zr from 2.56 to 3.06 Å. The sheet bends by 0.2 Å across the cell.", "Bader_charges_e": ["N -1.05"], "one_electron_levels_in_the_gap_eV": {"HSE06": ["0.12: filled, 68% on S, 20% on N, 11% on Zr"], "r²SCAN+rVV10 with spin–orbit coupling": ["0.09 (×2): filled"]}, "charge_correction_eV": 0.43, "nearest_atoms": ["N 0.00 0.00 1.86", "S 1.57 -0.68 1.53", "S -1.57 -0.68 1.54", "Zr 0.00 0.77 -0.05", "S 0.00 2.96 1.30", "S 0.00 -3.65 1.21", "S 0.00 -1.39 -1.58", "Zr -1.79 -2.63 -0.29", "Zr 1.79 -2.63 -0.29"], "next_states_found": [{"higher_by_eV": {"HSE06": 0.3}, "net_spin_μB": 0, "structure": "One N lies 0.87 Å beyond the sheet's outer plane of atoms, with 1 S at 1.55 Å and 1 Zr at 2.14 Å. Of the host's atoms, these have drawn apart: S–Zr from 2.56 to 3.25 Å and S–Zr from 2.56 to 3.26 Å. The sheet bends by 0.2 Å across the cell."}]}, {"charge": 0, "method": "HSE06", "net_spin_μB": 1, "structure": "One N lies 0.83 Å beyond the sheet's outer plane of atoms, with 1 S at 1.63 Å and 1 Zr at 2.09 Å.", "largest_moments_μB": ["N 0.57", "S 0.21"], "Bader_charges_e": ["N -1.02"], "one_electron_levels_in_the_gap_eV": {"HSE06": ["0.06: up, filled, 75% on S, 16% on N, 9% on Zr", "0.14: down, filled, 51% on S, 32% on N, 17% on Zr", "1.97: down, empty, 46% on Zr, 38% on S, 16% on N"], "r²SCAN+rVV10 with spin–orbit coupling": ["0.01: filled", "0.10: filled", "0.21: filled", "1.36: empty"]}, "nearest_atoms": ["N 0.00 0.00 2.39", "S 1.29 -0.75 1.72", "Zr -0.71 0.40 0.46", "S -0.77 2.75 1.59", "S -2.77 -0.71 1.60", "Zr 2.98 0.54 -0.06", "Zr 1.02 -2.86 -0.06"], "next_states_found": [{"higher_by_eV": {"HSE06": 0.94}, "net_spin_μB": 1, "structure": "One N lies 0.51 Å beyond the sheet's outer plane of atoms, bridging two atoms, with 2 S at 1.75 Å and 1 Zr at 2.06 Å. Of the host's atoms, these have drawn apart: S–Zr from 2.56 to 3.05 Å and S–Zr from 2.56 to 3.07 Å. The sheet bends by 0.2 Å across the cell."}]}, {"charge": -1, "method": "HSE06", "net_spin_μB": 0, "structure": "One N lies 0.73 Å beyond the sheet's outer plane of atoms, with 1 S at 1.65 Å and 1 Zr at 1.94 Å. The sheet bends by 0.2 Å across the cell.", "Bader_charges_e": ["N -1.19"], "one_electron_levels_in_the_gap_eV": {"HSE06": ["0.38: filled, 46% on S, 36% on N, 18% on Zr", "0.62: filled, 43% on S, 35% on N, 22% on Zr"], "r²SCAN+rVV10 with spin–orbit coupling": ["0.39 (×2): filled", "0.62 (×2): filled"]}, "charge_correction_eV": 0.46, "nearest_atoms": ["N 0.00 0.00 2.37", "S 1.31 -0.82 1.78", "Zr -0.80 0.41 0.65", "S -0.94 2.84 1.67", "S -2.96 -0.69 1.67", "Zr 2.80 0.51 0.12", "Zr 0.92 -2.76 0.10", "S 0.87 1.48 -1.12", "S 2.82 2.60 1.58", "S -0.89 -1.57 -1.13"]}], "lowest_neutral_shapes_of_the_search": [{"method": "r²SCAN+rVV10, roughly, in the small cell", "above_the_lowest_eV": 0.0, "net_spin_μB": 1, "structure": "One N lies 0.81 Å beyond the sheet's outer plane of atoms, with 1 S at 1.64 Å and 1 Zr at 2.11 Å."}, {"method": "r²SCAN+rVV10, roughly, in the small cell", "above_the_lowest_eV": 1.3, "net_spin_μB": 1, "structure": "One N lies 1.61 Å beyond the sheet's outer plane of atoms, in line with a site of S along the normal, with 1 S at 1.57 Å."}], "the_same_neutral_atoms_as_another_defect": {"lower_by_eV": {"HSE06": 1.4, "r²SCAN+rVV10": 1.38}, "method": "HSE06", "net_spin_μB": 1, "structure": "One N lies 0.81 Å from the sheet's middle plane, in line with a site of S along the normal, with 1 S at 1.64 Å and 3 Zr at 2.23 and 2.27 (×2) Å. Of the host's atoms, these have drawn apart: S–Zr from 2.56 to 3.48 Å (×2)."}, "run_times": ["r²SCAN+rVV10 single point in our DFT code (36 atoms): 11 s on 4 vCPUs (AMD EPYC).", "r²SCAN+rVV10 rough relaxations of the search, up to eight in turn, in our DFT code, 18 runs (37 atoms): 79 to 1,649 s each on 4 vCPUs (AMD EPYC 9755).", "relaxations with a learned potential, and not DFT (37 atoms): 5 s on one shared H100.", "relaxations with the learned potential PET-MAD, and not DFT (37 atoms): 127 s on 16 vCPUs (AMD EPYC).", "r²SCAN+rVV10 single point in our DFT code, 6 runs (108 to 109 atoms): 44 to 203 s each on 16 vCPUs (AMD EPYC, Intel Xeon 6975P-C).", "r²SCAN+rVV10 relaxation in our DFT code, 10 runs (109 atoms): 131 to 467 s each on 16 vCPUs (AMD EPYC 9755, Intel Xeon 6975P-C).", "HSE06 single point in our DFT code (108 atoms): 15 s on one H200.", "HSE06 relaxation in our DFT code, 14 runs (109 atoms): 15 to 35 s each on one H100.", "r²SCAN+rVV10 search for a lower electronic state in our DFT code, 5 runs (109 atoms): 285 to 654 s each on 16 vCPUs (AMD EPYC 9755, Intel Xeon 6975P-C).", "HSE06 search for a lower electronic state in our DFT code, 5 runs (109 atoms): 35 to 50 s each on one H100.", "screened hybrid single point in our DFT code (108 atoms): 37 s on one H200.", "screened hybrid single point with a search for a lower electronic state in our DFT code, 4 runs (109 atoms): 51 to 108 s each on one H100.", "rev-vdW-DF2 single point in our DFT code (108 atoms): 35 s on 16 vCPUs (AMD EPYC).", "rev-vdW-DF2 relaxation with a search for a lower electronic state in our DFT code, 4 runs (109 atoms): 181 to 442 s each on 16 vCPUs (AMD EPYC 9755, Intel Xeon 6975P-C).", "r²SCAN+rVV10 spin–orbit single point in our DFT code (108 atoms): 15 s on one H200.", "r²SCAN+rVV10 spin–orbit single point with a search for a lower electronic state in our DFT code, 4 runs (109 atoms): 19 to 31 s each on one H100.", "r²SCAN+rVV10 single point in our DFT code (192 atoms): 12 s on one H200.", "r²SCAN+rVV10 relaxation in our DFT code, 4 runs (193 atoms): 18 to 27 s each on one H100."]}